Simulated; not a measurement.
{"formula": "ScCo2Sn2", "space_group": "Pmmn", "property": "orbital make-up of the electronic states", "method": {"name": "r²SCAN, with Löwdin's projections of the states", "program": "our DFT code", "known_error": "In our tests on 61 crystals, our DFT code and VASP agreed within 0.05 eV on a centre and 1 point on a share nine times in ten, but another choice of orbitals often changes a share by 10 to 60% of itself, and typically moves a centre by 0.1 eV, or by 0.3 for an early metal's d and 0.7 for a metal's p."}, "notes": ["Our DFT code projects the states on free atoms' orbitals, made orthogonal by Löwdin's method, and our own script averages over energy, so counts and shares are approximate.", "A shell's centre is the mean energy of the middle 80% of its filled states, over all its element's atoms, and its marks are the means around their 10% and 90% points. Its count includes its share of the bonds, so a formally empty shell has one too.", "Energies are from the Fermi level, and states are counted down to −12 eV, or −17 for Sc 3d, Sn 5s and Sn 5p. A shell may have gaps between its marks, so its centre is a mean and needn't be a level. Weight in a distant band can pull a mark far out, and the centre too.", "Densities of states are of both spins, and are converged to about 5%, except beside narrow peaks and in dips. Those at the Fermi level are averaged over about 0.1 eV, so beside a steep edge they take in its tail.", "The rest of the states lies in shells that aren't named, such as most elements' outer s, or in no orbital, as between the atoms. Most metals' empty p shells aren't projected on, so their neighbours' counts and shares take in part of that weight.", "The d shell of Sc is wide enough to take in part of the neighbours' states, so its weight in the filled states and at the Fermi level can be too high.", "These states are calculated without spin–orbit coupling, which would split Sn 5p.", "The remaining notes are on the crystal's structure and ground state.", "r²SCAN puts the magnetic metals Cr, Fe and Co too low in energy beside many of their compounds, so one that has been made can seem unstable, most of all where that element is among its competing phases. r²SCAN puts grey tin, the reference for Sn, about 0.1 eV per atom too far below white tin, the metal (against the real difference in Mehl et al., arXiv:2010.07168). So a metal's formation energy can be about 0.1 eV too high for each Sn atom, as our fit to measured intermetallics also finds, with a wide scatter. That changes its energy above the hull only where elemental Sn is a competing phase.", "r²SCAN can give a metal moments that are too large, or that the real one lacks, and can choose the wrong order."], "caution": "The crystal's structure or ground state is in some doubt; see the notes after the results.", "values": {"filled_shells": {"Sc 3d": {"electrons_per_atom": 2.0, "centre_eV": -1.99, "lower_mark_eV": -5.5, "upper_mark_eV": -0.5}, "Co 3d": {"electrons_per_atom": 8.0, "centre_eV": -1.71, "lower_mark_eV": -3.2, "upper_mark_eV": -0.7}, "Sn 5s": {"electrons_per_atom": 1.4, "centre_eV": -7.86, "lower_mark_eV": -10.0, "upper_mark_eV": -3.6}, "Sn 5p": {"electrons_per_atom": 2.9, "centre_eV": -3.28, "lower_mark_eV": -6.6, "upper_mark_eV": -0.9}}, "states_at_the_fermi_level_per_eV_per_atom": 0.54, "mean_states_per_eV_per_atom_in_ranges_from_the_fermi_level": {"−1.5 to 0 eV": 1.32, "−0.3 to 0 eV": 0.53, "0 to 0.3 eV": 0.42, "0 to 1.5 eV": 0.45}, "shares_at_the_fermi_level_percent": {"Co 3d": 56, "Sn 5p": 20, "Sc 3d": 14, "Sn 5s": 2, "the rest": 8}, "states_at_the_fermi_level_per_eV_per_atom_of_its_element": {"Sc 3d": 0.39, "Co 3d": 0.76, "Sn 5s": 0.024, "Sn 5p": 0.27}}, "structure": {"origin_choice": 2, "cell": {"a": 4.28, "b": 4.398, "c": 9.355}, "sites": [["Sc", "2a", 0.25, 0.25, 0.1724], ["Co", "2b", 0.25, 0.75, 0.0039], ["Co", "2b", 0.25, 0.75, 0.3359], ["Sn", "2a", 0.25, 0.25, 0.4941], ["Sn", "2a", 0.25, 0.25, 0.8333]], "relaxed_in": "r²SCAN", "starting_structure": "a calculated one from the Alexandria database"}, "ground_state": {"method": "r²SCAN", "program": "our DFT code", "energy_above_hull_meV_per_atom": 65, "magnetic_order": "antiferromagnetic"}, "notes_on_the_results": {"notes": ["Within 1.5 eV of the Fermi level the density of states, per eV and atom and averaged over about 0.1 eV, is highest (2.12) at −1.35 eV. It stays above half of that from −2.03 to −0.63 eV, which reaches beyond those 1.5 eV. Within 1.5 eV of the Fermi level it is lowest (0.34) at +0.30 eV.", "The remaining notes are on the crystal's structure and ground state.", "In its magnetic order, a distortion strains the crystal by up to 0.4%, which is averaged out in the structure that is given."]}, "run_times": {"this_property": ["Our DFT code, r²SCAN single point with density of states (20 atoms, 6×6×6 k-mesh, 12×12×12 k-mesh for the density of states, spin-polarised): 6.8 min on 16 vCPUs (AMD EPYC)."]}}